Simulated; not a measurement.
{"formula": "NbMnPt2", "space_group": "P4/mmm", "property": "electric field gradients and quadrupole couplings", "method": {"name": "r²SCAN", "program": "dft", "known_error": "These runs use the DFT code's usual PAW data, as the ground state did."}, "notes": ["The gradients are for atoms at rest. Vzz is the tensor's principal value of largest size. A coupling is the size of eQVzz/h, for the isotope's tabulated quadrupole moment Q (Stone, IAEA, INDC(NDS)-0833, 2021).", "Spin–orbit coupling is left out, which can move the gradients at and beside Pt. In our tests it moved some heavy elements' by next to nothing, and Bi's in Bi₂Se₃ by over half.", "We haven't compared a gradient at Pt with measurement, so the known error doesn't cover it.", "The gradients are those of the magnetic state, whose order, uneven filling of the orbitals or slight distortion can give a site a gradient or an asymmetry that the structure's symmetry forbids. Where it makes a site's atoms differ, the largest is given. An NQR line leaves out the hyperfine field of that order, which would split it.", "The remaining notes are on the crystal's structure and ground state.", "r²SCAN can give a metal moments that are too large, or that the real one lacks, and can choose the wrong order."], "caution": "Some of these results are doubtful; see the notes after them.", "values": {"sites": {"Nb": {"Vzz_1e21_V_per_m2": 0.43, "asymmetry": 0.0, "isotope": "93Nb", "quadrupole_coupling_size_MHz": 3.34, "highest_NQR_line_MHz": 0.556}, "Mn": {"Vzz_1e21_V_per_m2": 1.29, "asymmetry": 0.0, "isotope": "55Mn", "quadrupole_coupling_size_MHz": 10.3, "highest_NQR_line_MHz": 3.08}, "Pt": {"Vzz_1e21_V_per_m2": -2.06, "asymmetry": 0.05, "Vzz_axis": "at right angles to c"}}}, "structure": {"cell": {"a": 3.917, "c": 3.969}, "sites": [["Nb", "1a", 0, 0, 0], ["Mn", "1c", 0.5, 0.5, 0], ["Pt", "2e", 0, 0.5, 0.5]], "relaxed_in": "r²SCAN", "starting_structure": "a calculated one from the Alexandria database"}, "ground_state": {"method": "r²SCAN", "program": "dft", "energy_above_hull_meV_per_atom": 115, "magnetic_order": "ferrimagnetic"}, "notes_on_the_results": {"notes": ["Among the atoms of Pt, Vzz lies along 2 different directions.", "By Löwdin's projections in the DFT code, Pt's d orbitals hold 8.92 electrons, and dxy + dx²−y² − (dxz + dyz)/2 − dz² is −0.04, with z along the axis of Vzz. These counts move charge from anions to cations, so they compare only between sites with like neighbours, and to about 0.03 electron. A positive imbalance makes Vzz more positive, but uneven p orbitals, which aren't counted, often outweigh it.", "The gradient at Pt is what is left of large parts that cancel.", "At Nb and Mn, a coarser mesh of k-points may change the gradient by up to a quarter, or by 0.04 × 10²¹ V/m² where it is small."]}, "run_times": {"this_property": ["r²SCAN single point with electric field gradients (4 atoms, 16,000 k-points, spin-polarised): 45 s on 16 vCPUs (Intel Xeon).", "r²SCAN single point with electric field gradients on a coarser k-mesh as a check (4 atoms, 6,300 k-points, spin-polarised): 2.5 min on 4 vCPUs (Intel Xeon).", "r²SCAN single point (4 atoms, 3,528 k-points, spin-polarised): 90 s on 4 vCPUs (AMD EPYC).", "Together these used 28 vCPU-minutes."]}}